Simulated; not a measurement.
{"formula": "BPO4", "space_group": "I-4", "property": "an insulator's quasiparticle gap, as photoemission measures it", "method": {"name": "G₀W₀, starting from the crystal as relaxed in r²SCAN", "program": "dft", "settings": {"start": "PBE"}, "as_run": ["G₀W₀ from PBE, by the DFT code, on the structure that r²SCAN relaxed in the DFT code, with the screening's full dependence on frequency and without spin–orbit coupling or phonons."], "by_quantity": ["band gap, least direct gap: G₀W₀ from PBE"], "in_general": "One step of many-body perturbation theory corrects a starting functional's band edges for screened exchange and correlation. Excitons, phonons and spin–orbit coupling, which usually lower absorption edges, are left out. Started from r²SCAN it averaged 0.1 eV above 24 simple solids' measured gaps, and started from HSE06 0.3, scattering by 0.2. From r²SCAN, shallow filled d levels left gaps too narrow, by 1.4 eV in CuCl and 0.5 in ZnO, probably partly because our basis is incomplete. The DFT code calculates the quasiparticle levels. Our own scripts extrapolate them in plane waves and k-points, interpolate the corrections onto the crystal's denser bands, and for heavy atoms may estimate spin–orbit coupling from its effect in r²SCAN.", "caveats": ["One step of GW depends on its start. From PBE it usually leaves gaps too narrow, most with shallow filled d levels, or where it more than doubles PBE's gap."]}, "notes": ["G₀W₀ from PBE, by the DFT code, on the structure that r²SCAN relaxed in the DFT code, with the screening's full dependence on frequency and without spin–orbit coupling or phonons."], "values": {"band_gap_by_G₀W₀_from_PBE_in_eV": 10.92, "least_direct_gap_by_G₀W₀_from_PBE_in_eV": 11.18, "excess_of_the_least_direct_gap_over_the_band_gap_by_G₀W₀_from_PBE_in_eV": 0.26}, "structure": {"cell": {"a": 4.352, "c": 6.659}, "sites": [["B", "2a", 0, 0, 0], ["P", "2c", 0, 0.5, 0.25], ["O", "8g", 0.1387, 0.2414, 0.1231]], "relaxed_in": "r²SCAN", "starting_structure": "a measured one from the Crystallography Open Database"}, "notes_on_the_results": {"notes": ["Band gap by G₀W₀: 10.92 eV, indirect, from the zone-boundary point k = (0, 0, 1) to Γ. The least direct gap is 11.18 eV, at Γ. Here k is in the reciprocal axes of the conventional cell.", "In PBE, G₀W₀'s two edge states lie 7.56 eV apart. With bare exact exchange in place of PBE's exchange and correlation they would lie 18.6 eV apart, so screening takes back 7.7 eV. The quasiparticles' weights Z are 0.81 at the top and 0.86 at the bottom.", "Convergence: 128 k-points, with the screening and the empty bands cut off at 100 eV, give an unconverged 10.38 eV. Extrapolating the mesh, from 64 and 128 points, changes that by −0.01 eV. Extrapolating the basis, by runs with harder PAW files and cutoffs of up to 400 eV on a coarser mesh, and by a remainder that is fitted to higher cutoffs in small cells, changes it by +0.55 eV. The numerical error is about ±0.06 eV, mostly from the basis."], "on_the_method": {"caveats": ["The numerical error is about ±0.06 eV, mostly from the basis."], "uncertainty_of_the_calculation": {"band gap": "0.06 eV"}}}, "run_times": {"this_calculation": ["G₀W₀@PBE quasiparticle energies with their ground state, 6 runs (6 atoms): from 3 s (2×2×2 k-mesh, 159 bands, 100 eV screening cutoff) to 2.0 min (2×2×2 k-mesh, 1,161 bands, 400 eV screening cutoff) on 4 vCPUs (AMD EPYC), summing to 5.2 min.", "r²SCAN single point with band energies (6 atoms, 144 k-points, bands at 22 k-points): 2 s on 4 vCPUs (AMD EPYC).", "Together these used 21 vCPU-minutes."]}}